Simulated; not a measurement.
{"formula": "CrN2", "space_group": "P-6m2", "property": "Seebeck coefficient against doping and temperature", "of": {"carriers": "holes"}, "method": {"name": "Boltzmann equation at a constant relaxation time, on HSE06's bands with spin–orbit coupling, as our own script fitted them to its levels and r²SCAN's", "program": "The DFT code and BoltzTraP2 26.3.1", "known_error": "In our tests on 16 doped crystals with gaps under 1 eV in r²SCAN, it missed 66 measured coefficients by 20 μV/K in the median, and nine in ten by under 70."}, "notes": ["BoltzTraP2 interpolated the bands from 199 k-points that symmetry leaves distinct, and misses further points near the edges by about 1 meV.", "The undoped values hang on the gap, and the coefficient above all on the assumption that electrons and holes have the same relaxation time. At 300 K they hold only for a perfect crystal, since a real one's defects can outnumber so few carriers.", "Each mass is that of one parabolic band with as many holes and the same conductivity or Seebeck coefficient. Those are of the holes alone, and count the undoped crystal's own among them.", "The values without an axis are for grains of all orientations side by side.", "While one sign of carrier conducts, the coefficient depends on how the relaxation time changes with energy, and not on its length. The second set of values has scattering in proportion to the density of states, which in doped crystals missed measurements by more, nearly always falling short, and sometimes had the wrong sign.", "Doping only moves the Fermi level in the static crystal's bands, which is crude at 10²¹ per cm³. Phonon drag and polarons are left out, and whether the crystal can be so doped or so heated isn't calculated."], "caution": "Some of these results are doubtful; see the notes after them.", "structure": {"cell": {"a": 2.707, "c": 3.678}, "sites": [["Cr", "1a", 0, 0, 0], ["N", "2h", "1/3", "2/3", 0.3169]], "relaxed_in": "r²SCAN", "starting_structure": "a calculated one from the Alexandria database"}, "values": {"net_doping_per_cm3": [1e+18, 1e+19, 1e+20, 1e+21], "seebeck_coefficient_microvolt_per_K": {"300 K": [395, 209, 89, 27], "600 K": [366, 321, 158, 56], "900 K": [98, 279, 211, 88]}, "seebeck_coefficient_with_scattering_by_density_of_states_microvolt_per_K": {"300 K": [329, 144, 36, 5], "600 K": [371, 234, 83, 12], "900 K": [219, 252, 127, 23]}, "seebeck_coefficient_by_axis_microvolt_per_K": {"a": {"300 K": [395, 209, 88, 26], "600 K": [341, 318, 156, 54], "900 K": [47, 256, 207, 84]}, "c": {"300 K": [394, 209, 92, 29], "600 K": [421, 325, 162, 60], "900 K": [232, 329, 217, 95]}}, "conductivity_over_relaxation_time_1e18_per_ohm_m_s": {"300 K": [0.062, 0.61, 5.4, 40], "600 K": [0.077, 0.56, 5.2, 39], "900 K": [0.43, 0.68, 4.9, 38]}, "conductivity_over_relaxation_time_by_axis_1e18_per_ohm_m_s": {"a": {"300 K": [0.063, 0.62, 5.5, 38], "600 K": [0.079, 0.56, 5.2, 38], "900 K": [0.47, 0.69, 4.8, 36]}, "c": {"300 K": [0.06, 0.59, 5.3, 42], "600 K": [0.072, 0.55, 5.2, 42], "900 K": [0.36, 0.65, 4.9, 41]}}, "undoped_seebeck_coefficient_microvolt_per_K": {"300 K": 146, "600 K": 82, "900 K": 61}, "undoped_seebeck_coefficient_with_scattering_by_density_of_states_microvolt_per_K": {"300 K": 585, "600 K": 300, "900 K": 204}, "undoped_seebeck_coefficient_by_axis_microvolt_per_K": {"a": {"300 K": 69, "600 K": 26, "900 K": 7}, "c": {"300 K": 345, "600 K": 232, "900 K": 204}}, "undoped_conductivity_over_relaxation_time_1e18_per_ohm_m_s": {"300 K": 0.00018, "600 K": 0.049, "900 K": 0.42}, "undoped_conductivity_over_relaxation_time_by_axis_1e18_per_ohm_m_s": {"a": {"300 K": 0.0002, "600 K": 0.053, "900 K": 0.46}, "c": {"300 K": 0.00015, "600 K": 0.04, "900 K": 0.34}}, "undoped_carriers_of_each_sign_per_cm3": {"300 K": 1800000000000000.0, "600 K": 5.2e+17, "900 K": 5e+18}, "fermi_level_below_the_valence_band_top_eV": {"300 K": [-0.05, 0.02, 0.14, 0.44], "600 K": [-0.16, -0.04, 0.11, 0.43], "900 K": [-0.18, -0.12, 0.07, 0.41]}, "conductivity_mass_in_electron_masses": {"300 K": [0.45, 0.46, 0.52, 0.71], "600 K": [0.5, 0.51, 0.54, 0.72], "900 K": [0.55, 0.55, 0.58, 0.74]}, "seebeck_mass_in_electron_masses": {"300 K": [0.46, 0.48, 0.68, 0.9], "600 K": [0.6, 0.61, 0.71, 0.95], "900 K": [0.7, 0.71, 0.77, 1.0]}, "highest_power_factor_over_relaxation_time_1e10_W_per_m_K2_s": {"300 K": 4.4, "600 K": 14, "900 K": 29}, "doping_at_that_power_factor_per_cm3": {"300 K": 1e+20, "600 K": 2e+20, "900 K": 1e+21}, "seebeck_coefficient_at_that_power_factor_microvolt_per_K": {"300 K": 78, "600 K": 110, "900 K": 88}, "with_a_coefficient_of_at_least_100_microvolt_per_K": {"highest_power_factor_over_relaxation_time_1e10_W_per_m_K2_s": {"300 K": 4.2, "900 K": 28}, "doping_at_that_power_factor_per_cm3": {"300 K": 7e+19, "900 K": 7e+20}, "seebeck_coefficient_at_that_power_factor_microvolt_per_K": {"300 K": 101, "900 K": 101}}, "gap_of_these_bands_eV": 0.47}, "ground_state": {"method": "r²SCAN", "program": "dft", "energy_above_hull_meV_per_atom": 254, "magnetic_order": "none"}, "notes_on_the_results": {"notes": ["The bands are r²SCAN's, corrected by a fit to HSE06's own levels at 108 k-points. Near the edges the fit misses a point that is left out of it by about 10 meV, on average.", "The bands have a gap of 0.47 eV, against a gap of 0.56 eV in r²SCAN with spin–orbit coupling.", "Within 0.3 eV of their top, the valence bands have maxima at H (2 valleys, in one spin–orbit branch) and at H (2 valleys, in one spin–orbit branch, 0.10 eV lower). Valleys with a barrier of under 15 meV between them count as one. Where the coupling parts the spins, a valley that is named for a point may lie beside it.", "The undoped crystal's own electrons and holes change the coefficient by 10 μV/K or more up to 10¹⁸ per cm³ at 600 K and up to 10¹⁹ at 900 K, and the second set's often at heavier doping and lower temperature too. Those values hang on the gap, and on giving electrons and holes the same relaxation time.", "The highest power factor is sought among the dopings of 10¹⁷ to 10²¹ per cm³ that give the coefficient the carriers' own sign, and leave the Fermi level within 0.5 eV of the gap. At 900 K it is still rising at one of those limits. At 300 and 900 K its coefficient is under 100 μV/K in size, so the carriers' own conduction of heat would leave a poor thermoelectric.", "The remaining notes are on the crystal's structure and ground state.", "Another structure of this formula, one built by analogy in space group P6_3/mmc, lies 18 meV per atom below the crystal.", "At its size, the gap in r²SCAN is typically 20 to 40% too narrow, by our tests, and can be under half the real one."]}, "run_times": {"this_property": ["r²SCAN+SOC single point with band energies, 5 runs (3 atoms, 968 k-points): from 6 s (bands at 12 k-points) to 9 s (bands at 94 k-points) on 4 vCPUs (AMD EPYC), summing to 37 s.", "Gaussian-process model of a hybrid's correction to the bands, 4 runs: 1 to 2 s each on 4 vCPUs (AMD EPYC), summing to 6 s.", "HSE06+SOC single point with band energies, 3 runs (3 atoms, 384 k-points, light settings): from 23 s (bands at 20 k-points) to 30 s (bands at 28 k-points) on 16 vCPUs (AMD EPYC), summing to 82 s.", "BoltzTraP2, band interpolation and Boltzmann transport (3 atoms, 8 bands, 199 irreducible k-points): 14 s on 4 vCPUs (AMD EPYC).", "BoltzTraP2, band interpolation and search for valleys (3 atoms, 8 bands, 199 irreducible k-points): 9 s on 4 vCPUs (AMD EPYC).", "Together these used 26 vCPU-minutes."]}}